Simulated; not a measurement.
{"material": "amorphous SiO₂/largely crystalline HfO₂ with an oxide layer of 50% Nd and 50% U, at 3.6×10¹⁴ cations/cm²", "family": "thinner and thicker dipole layers between amorphous silica and largely crystalline hafnia", "design": {"dopant": "U", "codopant": "Nd", "share": 50, "cations": 4}, "added_cations_1e14_per_cm2": {"Nd": 1.81, "U": 1.81}, "method": "Learned potentials made this structure. NEP89 quenched the two films, and PET-MAD relaxed them, and then, with every mass set to 25 u, melted the middle of the stack at 5000 K, held it at 3200 K for 4.5 ps, cooled it to 1400 K in 9 ps and then to 100 K, and relaxed it. r²SCAN in our DFT code at 500 eV (PAW, Γ point, dipole correction) then relaxed it for up to 12 steps, towards 0.12 eV/Å. Atoms tagged 0 stayed where the potentials put them, and those tagged 2 moved as one body. The undoped stacks' and crystalline oxides' values were calculated beforehand in our DFT code, with the same PAW files. A threshold shift is the vacuum step of a blank, which is the same stack with a layer of HfO₂, less this stack's. The learned potential is poor for open 4f shells, so it melted La in place of Nd, and only the DFT relaxation tells the two apart. There Nd is trivalent, with its 4f electrons held in the core, so their levels are left out of the gap. The blank's layer has as many cations as this one. What HSE06 adds to the blank is taken from a blank with eight. No cell was tested for whether bonds still join the silica to the hafnia.", "check_against_measurements": "At this dose the method failed its check. With La, Al and Y, mean shifts from the blank were 0.165 V off, where predicting no shift gives 0.166, though the three came out in the measured order. From the stack with no layer, which wasn't the check's zero, they were 0.05 V off. The measured values were interpolated or scaled from other doses, and the other elements and quantities are unchecked at this one. No measured shift was compared for Nd. No measured shift was compared for U.", "limits": "There is no silicon channel, gate metal or fixed charge, and the layer was put at the interface by hand. The potentials have no explicit long-range electrostatics. PET-MAD's energies favour large dipoles more than r²SCAN's do, so it probably exaggerates differences between layers. The slab's free faces can set its gap. The melt's height is fixed by an assumed volume for each oxide, which the added thickness mostly repeats.", "note": "This is one small glass. Its step scatters from glass to glass by 0.6 to 1.2 V, depending on the layer, so only the mean of many is a prediction. A state's shares are as our DFT code divides it among the atoms, and another division would give other shares.", "caution": "Some of these results are doubtful; see the notes after them.", "zero_of_the_shifts": "The blank only adds HfO₂ to HfO₂, which should shift nothing, yet its vacuum step lies 0.21 ± 0.05 V from that of the stack with no layer, for an unknown cause. So the zero of these shifts is unsure by about that much, and those from the blank were mostly more negative than the measured ones.", "threshold_shift_of_all_cells_V": {"mean": -0.228, "standard_error": 0.063, "cells": 125, "mean_from_the_stack_with_no_layer": -0.016}, "r2SCAN": {"vacuum_step_hafnia_less_silica_eV": -1.933, "slab_gap_eV": 0.385, "highest_filled_state_shares": {"Si": 0.02, "O": 0.95, "Hf": 0.0, "U": 0.01, "Nd": 0.02}, "lowest_empty_state_shares": {"Si": 0.0, "O": 0.08, "Hf": 0.0, "U": 0.91, "Nd": 0.0}, "threshold_shift_V": 1.267, "largest_force_left_eV_per_angstrom": 0.115, "dopants": {"Nd": {"effective_coordination_number": 5.12, "oxygen_bond_angstrom": 2.405, "share_of_its_oxygens_on_Si": 0.33, "share_of_its_oxygens_on_Hf": 0.58}, "U": {"effective_coordination_number": 5.05, "oxygen_bond_angstrom": 2.051, "share_of_its_oxygens_on_Si": 0.33, "share_of_its_oxygens_on_Hf": 0.5}}, "Si_O_Si_bridges": 43, "oxygens_on_one_Si": 10, "O_O_bonds": 0}, "structure_from_the_learned_potentials": {"cell_angstrom": [10.5, 10.5, 28.0], "elements": "Si O Si O O O O O O Si O O Si O O O Si O O O Si O O O Si O O O O O Si O Si Si Si Si Si Si O O O O O Si Si O O O Si O O Si O Si Si O O Si O Si O O O O Si O O O O O Si O O O O Hf O O O O Hf O O Hf O Hf Hf O O O O O Hf O Hf O Hf O Hf Hf Hf O Hf O Hf O Hf O Hf O O Hf O O Hf O Hf O O O O O O Hf Hf Hf Hf O O O O Hf O O O O O O O O O Hf O O O O O O U O U Nd O O Nd O O", "tags": "1101011001111011100000001111101011110001110010010010100110011011100100011222211212221212111121121112121222112221121122111211122112222222111122121111111111111", "positions_angstrom": [[10.294, 0.26, 15.455], [10.404, 10.027, 16.902], [9.562, 9.841, 6.343], [6.755, 7.506, 10.652], [8.583, 8.67, 5.735], [9.125, 7.133, 11.563], [1.186, 2.61, 12.482], [3.155, 3.699, 7.898], [9.185, 4.072, 5.638], [2.778, 6.99, 10.677], [2.856, 8.508, 10.063], [0.134, 5.876, 13.366], [6.714, 8.551, 9.407], [2.905, 9.26, 7.63], [3.812, 0.526, 9.36], [5.386, 2.929, 9.648], [3.68, 9.438, 9.028], [1.441, 1.63, 7.333], [7.373, 2.01, 5.817], [2.531, 6.176, 7.348], [7.741, 3.559, 6.269], [5.068, 5.57, 7.627], [2.299, 7.861, 5.407], [6.284, 1.317, 8.089], [1.06, 8.582, 14.324], [1.407, 2.987, 9.677], [7.522, 9.852, 9.976], [7.125, 6.162, 12.958], [5.72, 0.832, 11.164], [8.574, 0.166, 7.359], [7.735, 10.261, 13.57], [7.752, 3.458, 7.924], [4.568, 1.618, 10.318], [6.83, 2.582, 8.948], [3.824, 7.968, 13.444], [7.32, 0.688, 10.879], [7.122, 0.737, 6.832], [2.515, 6.272, 5.73], [0.587, 4.054, 7.353], [1.096, 10.184, 14.652], [0.47, 4.338, 15.633], [3.442, 5.896, 9.668], [2.121, 0.061, 5.429], [1.067, 1.28, 5.764], [0.118, 6.984, 12.149], [4.037, 5.784, 5.253], [10.129, 0.573, 5.43], [1.194, 6.741, 10.979], [3.575, 5.255, 8.182], [0.416, 9.106, 6.854], [7.827, 2.018, 10.093], [7.108, 8.424, 6.434], [10.141, 1.809, 15.88], [5.492, 5.781, 6.067], [1.964, 9.177, 6.304], [5.191, 8.862, 9.003], [4.959, 7.225, 14.317], [1.657, 3.068, 8.07], [7.347, 8.009, 7.993], [2.041, 3.094, 11.195], [0.438, 8.423, 12.854], [6.373, 9.893, 6.274], [0.192, 7.782, 15.46], [3.621, 7.157, 12.074], [7.599, 7.406, 12.045], [0.985, 2.749, 5.055], [1.237, 5.369, 5.182], [3.419, 2.189, 11.246], [6.233, 7.219, 5.801], [6.572, 4.59, 5.741], [0.334, 4.105, 5.752], [7.444, 8.767, 12.972], [0.878, 9.431, 19.038], [2.395, 8.128, 21.124], [0.632, 3.194, 22.939], [4.144, 7.014, 21.411], [5.889, 5.608, 20.925], [4.111, 4.342, 19.176], [3.716, 1.798, 14.717], [7.648, 0.388, 22.876], [2.352, 0.27, 18.68], [4.14, 3.198, 22.938], [0.638, 0.385, 22.882], [4.138, 1.763, 21.413], [0.856, 4.24, 18.932], [0.644, 7.011, 21.418], [9.513, 5.242, 18.866], [7.636, 3.197, 22.935], [7.667, 6.142, 19.169], [9.795, 6.284, 17.195], [0.457, 1.482, 19.03], [5.08, 4.487, 14.697], [9.386, 4.347, 22.512], [7.769, 0.019, 17.252], [5.797, 5.539, 18.75], [2.382, 0.351, 20.927], [9.434, 0.079, 18.759], [2.379, 7.208, 17.471], [5.891, 0.321, 18.805], [2.386, 4.346, 22.513], [0.756, 3.076, 17.264], [5.888, 2.879, 21.118], [0.447, 8.02, 17.609], [4.136, 5.638, 22.879], [0.634, 1.761, 21.41], [4.15, 8.446, 22.939], [9.72, 5.792, 15.204], [0.602, 6.718, 19.301], [5.889, 4.348, 22.507], [7.643, 8.447, 22.937], [5.894, 8.131, 21.116], [4.187, 8.267, 17.658], [2.652, 4.305, 17.091], [9.387, 5.607, 20.932], [2.43, 5.563, 18.762], [8.065, 4.558, 15.197], [9.397, 9.599, 22.508], [9.397, 8.129, 21.124], [5.712, 6.758, 17.087], [2.392, 1.822, 17.325], [4.182, 1.637, 19.269], [0.648, 8.444, 22.945], [5.451, 9.195, 16.101], [4.129, 2.996, 17.697], [7.457, 8.516, 17.093], [7.639, 1.763, 21.406], [5.897, 9.596, 22.508], [9.178, 3.556, 17.795], [6.196, 8.84, 18.555], [5.891, 0.354, 20.925], [7.635, 5.64, 22.884], [7.644, 7.014, 21.412], [4.14, 0.388, 22.881], [2.385, 2.875, 21.127], [9.392, 0.354, 20.921], [2.38, 5.603, 20.929], [6.541, 0.516, 14.396], [2.489, 7.832, 14.374], [4.185, 6.842, 19.25], [4.013, 9.647, 19.099], [0.638, 5.636, 22.889], [2.395, 9.596, 22.513], [7.661, 1.305, 19.309], [9.386, 2.881, 21.119], [8.12, 0.649, 12.274], [2.526, 4.549, 11.738], [6.011, 3.971, 17.457], [5.383, 1.37, 17.023], [4.494, 0.199, 15.223], [3.034, 9.805, 16.815], [6.343, 5.845, 14.929], [7.663, 2.455, 16.403], [8.995, 8.546, 18.37], [8.988, 10.254, 14.617], [2.205, 4.044, 13.863], [4.137, 9.554, 13.448], [7.842, 7.194, 15.475]]}, "structure_after_r2SCAN": {"cell_angstrom": [10.5, 10.5, 28.0], "elements": "Si O Si O O O O O O Si O O Si O O O Si O O O Si O O O Si O O O O O Si O Si Si Si Si Si Si O O O O O Si Si O O O Si O O Si O Si Si O O Si O Si O O O O Si O O O O O Si O O O O Hf O O O O Hf O O Hf O Hf Hf O O O O O Hf O Hf O Hf O Hf Hf Hf O Hf O Hf O Hf O Hf O O Hf O O Hf O Hf O O O O O O Hf Hf Hf Hf O O O O Hf O O O O O O O O O Hf O O O O O O U O U Nd O O Nd O O", "tags": "1101011001111011100000001111101011110001110010010010100110011011100100011222211212221212111121121112121222112221121122111211122112222222111122121111111111111", "positions_angstrom": [[10.252, -0.103, 15.344], [10.446, 9.658, 16.773], [9.562, 9.841, 6.343], [6.636, 7.393, 10.564], [8.583, 8.67, 5.735], [9.019, 6.939, 11.377], [1.24, 2.357, 12.47], [3.155, 3.699, 7.898], [9.185, 4.072, 5.638], [2.716, 6.939, 10.605], [2.797, 8.47, 10.04], [-0.058, 5.636, 13.172], [6.655, 8.499, 9.378], [2.905, 9.26, 7.63], [3.802, 0.504, 9.396], [5.424, 2.914, 9.663], [3.646, 9.425, 9.035], [1.441, 1.63, 7.333], [7.373, 2.01, 5.817], [2.531, 6.176, 7.348], [7.741, 3.559, 6.269], [5.068, 5.57, 7.627], [2.299, 7.861, 5.407], [6.284, 1.317, 8.089], [0.984, 8.274, 14.175], [1.424, 2.971, 9.686], [7.48, 9.772, 9.964], [7.017, 5.955, 12.812], [5.737, 0.806, 11.169], [8.574, 0.166, 7.359], [7.722, 10.013, 13.47], [7.752, 3.458, 7.924], [4.594, 1.605, 10.313], [6.856, 2.563, 8.953], [3.795, 7.672, 13.381], [7.325, 0.615, 10.85], [7.122, 0.737, 6.832], [2.515, 6.272, 5.73], [0.587, 4.054, 7.353], [1.052, 9.875, 14.515], [0.481, 3.947, 15.421], [3.422, 5.82, 9.675], [2.121, 0.061, 5.429], [1.067, 1.28, 5.764], [0.003, 6.759, 11.984], [4.037, 5.784, 5.253], [10.129, 0.573, 5.43], [1.138, 6.604, 10.852], [3.575, 5.255, 8.182], [0.416, 9.106, 6.854], [7.851, 1.948, 10.084], [7.108, 8.424, 6.434], [10.048, 1.434, 15.778], [5.492, 5.781, 6.067], [1.964, 9.177, 6.304], [5.143, 8.832, 8.974], [4.844, 6.823, 14.264], [1.657, 3.068, 8.07], [7.347, 8.009, 7.993], [2.034, 3.017, 11.218], [0.322, 8.178, 12.727], [6.373, 9.893, 6.274], [0.148, 7.436, 15.309], [3.623, 7.029, 11.95], [7.512, 7.212, 11.911], [0.985, 2.749, 5.055], [1.237, 5.369, 5.182], [3.476, 2.209, 11.253], [6.233, 7.219, 5.801], [6.572, 4.59, 5.741], [0.334, 4.105, 5.752], [7.369, 8.541, 12.885], [0.906, 8.99, 18.873], [2.402, 7.659, 20.946], [0.639, 2.726, 22.762], [4.151, 6.545, 21.233], [5.897, 5.139, 20.748], [4.092, 3.902, 18.971], [3.765, 1.575, 14.813], [7.655, -0.081, 22.698], [2.349, -0.149, 18.535], [4.147, 2.73, 22.76], [0.646, -0.083, 22.704], [4.145, 1.294, 21.235], [0.857, 3.827, 18.734], [0.651, 6.543, 21.24], [9.511, 4.847, 18.683], [7.643, 2.728, 22.758], [7.66, 5.725, 18.987], [9.799, 5.874, 17.007], [0.452, 1.045, 18.913], [5.027, 4.117, 14.451], [9.394, 3.878, 22.335], [7.777, -0.402, 17.104], [5.796, 5.103, 18.565], [2.39, -0.118, 20.75], [9.438, -0.342, 18.609], [2.391, 6.81, 17.285], [5.906, -0.13, 18.653], [2.393, 3.877, 22.335], [0.726, 2.69, 17.078], [5.895, 2.41, 20.94], [0.45, 7.61, 17.433], [4.144, 5.169, 22.701], [0.641, 1.292, 21.233], [4.158, 7.978, 22.762], [9.687, 5.382, 15.006], [0.612, 6.287, 19.118], [5.896, 3.879, 22.329], [7.651, 7.978, 22.759], [5.902, 7.662, 20.938], [4.204, 7.843, 17.475], [2.658, 3.913, 16.863], [9.394, 5.138, 20.754], [2.431, 5.146, 18.565], [8.012, 4.138, 15.003], [9.404, 9.13, 22.331], [9.405, 7.66, 20.946], [5.713, 6.335, 16.909], [2.344, 1.435, 17.214], [4.199, 1.191, 19.082], [0.656, 7.975, 22.767], [5.505, 8.822, 15.965], [4.106, 2.572, 17.496], [7.47, 8.102, 16.931], [7.646, 1.294, 21.229], [5.904, 9.127, 22.33], [9.163, 3.164, 17.635], [6.213, 8.39, 18.4], [5.899, -0.114, 20.748], [7.642, 5.171, 22.707], [7.651, 6.545, 21.234], [4.148, -0.081, 22.703], [2.392, 2.406, 20.95], [9.4, -0.115, 20.743], [2.388, 5.134, 20.752], [6.557, 0.293, 14.335], [2.419, 7.55, 14.226], [4.196, 6.401, 19.062], [4.014, 9.196, 18.922], [0.645, 5.167, 22.712], [2.403, 9.128, 22.335], [7.662, 0.891, 19.139], [9.393, 2.412, 20.941], [8.138, 0.465, 12.239], [2.446, 4.45, 11.866], [5.999, 3.561, 17.24], [5.433, 0.969, 16.886], [4.54, -0.118, 15.158], [3.108, 9.459, 16.628], [6.303, 5.449, 14.746], [7.642, 2.067, 16.288], [9.013, 8.129, 18.198], [8.945, 9.87, 14.533], [2.367, 3.624, 13.918], [4.19, 9.251, 13.433], [7.821, 6.757, 15.31]]}, "notes_on_the_results": {"known_limit": "Where our DFT code holds a lanthanide's 4f shell in the core, it uses pslibrary's PAW files with an added f projector. That projector was set by agreement with VASP, so a repeat in VASP isn't wholly independent. "}, "run_times": ["melt and quench of 2 cells with the learned potential PET-MAD, 64 runs (157 atoms): 1,991 to 5,179 s each on 4 vCPUs (AMD EPYC, Intel Xeon).", "r²SCAN relaxation in our DFT code, 126 runs (157 atoms): 367 to 2,082 s each on 16 vCPUs (AMD EPYC, Intel Xeon).", "HSE06 single point in our DFT code, 4 runs (157 atoms): 545 to 947 s each on 16 vCPUs (AMD EPYC)."]}